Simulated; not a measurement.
{"material": "Bi₂Se₃ on PtSe₂", "family": "stacked monolayers of unlike semiconductors", "design": {"first": "PtSe2", "second": "Bi2Se3"}, "what": "The band offsets of one monolayer on another. The barrier for an electron is the second sheet's conduction edge less the first's, and for a hole the first's valence edge less the second's. Where a sheet's two faces are of different elements, the one named last faces the other sheet. A polar sheet's free structure may be given either way up. No sheet's stability was tested. Structures are Cartesian, in Å.", "method": "The programs are VASP 6.6.1 (our patched build r9) and our DFT code, both without spin polarisation. Each free sheet is relaxed in r²SCAN+rVV10 in VASP, within its structure type, after a rough relaxation in PBEsol. Its band edges against the vacuum are from HSE06 in VASP, plus a shift by spin–orbit coupling. Its r²SCAN edges, which are given for comparison, are also VASP's, without the coupling. For PtSe₂, the spin–orbit shift is from r²SCAN in VASP. For Bi₂Se₃, the spin–orbit shift is the difference between HSE06's bands with and without the coupling, in our DFT code. That sheet's bands are then interpolated onto a finer k-mesh, with the help of r²SCAN's bands with the coupling, also from our DFT code. A slightly strained common cell gives the spacing, the binding and the dipole that joining makes, which is added to the offsets. The stack is relaxed in r²SCAN+rVV10 in VASP, with no dipole correction. Its binding and dipole are from single points in r²SCAN+rVV10 in our DFT code, with a dipole correction and without spin–orbit coupling. The common cell stands for a twisted or incommensurate stack, on which the spacing and binding depend. The sheets' mixing of states and screening of each other are left out, as are excitons, and an alloy is one ordered cell. The check against measurements used only VASP, with spin–orbit shifts from r²SCAN, so the steps in our DFT code are untested against measurement.", "check_against_measurements": {"summary": "No barrier for electrons was scored against a measurement in this family. Five between dichalcogenides of Mo, W or Pt were missed by 0.07 eV on average (Baranowski 2017, Li 2021, Catanzaro 2023, Zhao 2024, Zhang 2025). The one that was found for another sheet, from MoS₂ into BN, is converted from two measurements for holes that disagree (Xing 2020, Huberich 2026), and the calculation is 1.3 eV under their mean. The barrier for holes failed its check, mostly through doubtful measurements that it missed by up to 2.8 eV, as from WSe₂ into SnS₂ (Zribi 2019). It was 0.4 to 0.5 eV too small into BN from three dichalcogenides (Ulstrup 2019, Sushko 2020, Magorrian 2022), and 0.4 too large from MoSe₂ into PbI₂ (Xiao 2020). From WS₂ into GaS it is 0.97 eV, against 0.58 for stoichiometric GaS and 0.92 for a sulphur-poor film (Lu 2021). The least change below is a guess from those misses. No binding energy was checked.", "properties": {"barrier for electrons": {"bar": "unchecked", "least_change_taken_as_resolved": "0.6 eV"}}, "failed": {"barrier for holes": "an error in a change of 1.12 eV, against a bar of 0.35 and 1.07 for predicting no change, mostly through three doubtful measurements among nine"}}, "caution": "Some of these results are doubtful; see the notes after them.", "first": {"name": "PtSe2", "formula": "PtSe2", "structure_type": "octahedra, like CdI₂", "edges_against_the_facing_vacuum_eV": {"r2SCAN": {"valence": -5.928, "conduction": -4.34}, "HSE06": {"valence": -6.099, "conduction": -4.167}, "HSE06_with_spin_orbit_shift": {"valence": -5.895, "conduction": -4.154}}, "edges_in_this_cell's_zone": ["Γ", "0.49 Å⁻¹ from Γ"], "gap_eV": 1.741, "least_direct_gap_eV": 2.075, "vacuum_rise_from_far_to_facing_side_eV": 0.0, "before_relaxing": {"symbols": ["Se", "Pt", "Se"], "cell": [[3.6608, 0.0, 0.0], [-1.8304, 3.170346, 0.0], [0.0, 0.0, 16.888908]], "positions": [[-0.0, 2.113564, 7.0], [0.0, 0.0, 8.444454], [1.8304, 1.056782, 9.888908]]}, "relaxed": {"symbols": ["Se", "Pt", "Se"], "cell": [[3.688999, 0.0, 0.0], [-1.844499, 3.194767, 0.0], [0.0, 0.0, 16.65252]], "positions": [[-0.0, 2.129845, 7.0], [-0.0, 0.0, 8.32626], [1.844499, 1.064922, 9.65252]]}}, "second": {"name": "Bi2Se3", "formula": "Bi2Se3", "structure_type": "five planes, like Bi₂Te₃", "edges_against_the_facing_vacuum_eV": {"r2SCAN": {"valence": -6.202, "conduction": -4.97}, "HSE06": {"valence": -6.421, "conduction": -4.964}, "HSE06_with_spin_orbit_shift": {"valence": -6.317, "conduction": -5.525}}, "edges_in_this_cell's_zone": ["0.41 Å⁻¹ from Γ", "Γ"], "gap_eV": 0.792, "least_direct_gap_eV": 1.094, "vacuum_rise_from_far_to_facing_side_eV": -0.0, "before_relaxing": {"symbols": ["Se", "Bi", "Se", "Bi", "Se"], "cell": [[4.23, 0.0, 0.0], [-2.115, 3.663287, 0.0], [0.0, 0.0, 19.64]], "positions": [[0.0, 0.0, 7.0], [0.0, 2.442192, 8.41], [2.115, 1.221096, 9.82], [0.0, 0.0, 11.23], [0.0, 2.442192, 12.64]]}, "relaxed": {"symbols": ["Se", "Bi", "Se", "Bi", "Se"], "cell": [[4.131116, 0.0, 0.0], [-2.065558, 3.577652, 0.0], [0.0, 0.0, 21.00581]], "positions": [[0.0, 0.0, 7.0], [0.0, 2.385101, 8.558279], [2.065558, 1.192551, 10.502905], [-0.0, 0.0, 12.447531], [0.0, 2.385101, 14.00581]]}}, "alignment": "type II, with electrons in Bi₂Se₃ and holes in PtSe₂, 0.41 eV apart", "barriers_from_first_into_second_eV": {"electron": -1.329, "hole": 0.381}, "stack": {"principal_strains": [[-0.015, -0.015], [0.0157, 0.0157]], "spacing_A": 3.322, "rigid_binding_meV_per_A2": 14.39, "rise_of_second_sheet_by_the_dipole_eV": 0.041, "before_relaxing": {"symbols": ["Se", "Pt", "Se", "Se", "Pt", "Se", "Se", "Pt", "Se", "Se", "Pt", "Se", "Se", "Bi", "Se", "Bi", "Se", "Se", "Bi", "Se", "Bi", "Se", "Se", "Bi", "Se", "Bi", "Se"], "cell": [[7.267504, 0.0, 0.0], [-3.633751, 6.293843, 0.0], [0.0, 0.0, 26.93433]], "positions": [[-0.0, 2.097948, 7.0], [0.0, 0.0, 8.32626], [1.816875, 1.048974, 9.65252], [-1.816875, 5.24487, 7.0], [-1.816875, 3.146922, 8.32626], [-0.0, 4.195895, 9.65252], [3.633752, 2.097948, 7.0], [3.633752, 0.0, 8.32626], [5.450627, 1.048974, 9.65252], [1.816876, 5.24487, 7.0], [1.816876, 3.146922, 8.32626], [3.633752, 4.195895, 9.65252], [3.943752, 2.267948, 19.93433], [2.732501, 0.17, 18.376051], [1.521251, 2.267947, 16.431425], [3.943752, 2.267948, 14.486799], [2.732501, 0.17, 12.92852], [0.310001, 4.365895, 19.93433], [-0.90125, 2.267948, 18.376051], [-2.112501, 4.365895, 16.431425], [0.310001, 4.365895, 14.486799], [-0.90125, 2.267948, 12.92852], [0.31, 0.17, 19.93433], [2.732502, 4.365896, 18.376051], [5.155002, 0.17, 16.431425], [0.31, 0.17, 14.486799], [2.732502, 4.365896, 12.92852]]}, "relaxed": {"symbols": ["Se", "Pt", "Se", "Se", "Pt", "Se", "Se", "Pt", "Se", "Se", "Pt", "Se", "Se", "Bi", "Se", "Bi", "Se", "Se", "Bi", "Se", "Bi", "Se", "Se", "Bi", "Se", "Bi", "Se"], "cell": [[7.267504, 0.0, 0.0], [-3.633751, 6.293843, 0.0], [0.0, 0.0, 26.960398]], "positions": [[0.007874, 2.095415, 7.0], [-0.000741, -0.000274, 8.360427], [1.807917, 1.060265, 9.714175], [-1.8198, 5.241163, 7.002255], [-1.809878, 3.141965, 8.360046], [0.002438, 4.199303, 9.726063], [3.635091, 2.098608, 7.003629], [3.628717, 0.000447, 8.364141], [5.441993, 1.03978, 9.720182], [1.811937, 5.249931, 7.001813], [1.818408, 3.1512, 8.360818], [3.651848, 4.191079, 9.705257], [3.943303, 2.267802, 19.960398], [2.731889, 0.171207, 18.429847], [1.52405, 2.259904, 16.50008], [3.94602, 2.263179, 14.573089], [2.746615, 0.156256, 13.036347], [0.309675, 4.366372, 19.959642], [-0.901623, 2.268267, 18.429641], [-2.121887, 4.367237, 16.500714], [0.308682, 4.366174, 14.575215], [-0.893486, 2.278243, 13.028396], [0.311924, 0.169964, 19.959534], [2.734746, 4.365011, 18.429541], [5.155161, 0.179672, 16.498303], [0.308785, 0.173388, 14.57452], [2.707866, 4.366876, 13.049168]]}}, "notes_on_the_results": {"warnings": ["One barrier is too near zero for this method to settle the type of alignment."]}, "run_times": ["HSE06 bands of a free sheet in our DFT code, on 12×12 k-points (5 atoms): 28 s on 16 vCPUs (Intel Xeon).", "HSE06 bands of a free sheet with spin–orbit coupling in our DFT code, on 12×12 k-points (5 atoms): 960 s on 16 vCPUs (Intel Xeon).", "r²SCAN bands of a free sheet with spin–orbit coupling in our DFT code, on 24×24 k-points (5 atoms): 79 s on 16 vCPUs (Intel Xeon).", "single point in r²SCAN+rVV10, in our DFT code, 3 runs (12 to 27 atoms): 24 to 34 s each on 8 vCPUs (AMD EPYC, Intel Xeon)."]}